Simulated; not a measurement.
{"formula": "NiPd5Zn4", "space_group": "P4/mmm", "property": "orbital make-up of the electronic states", "method": {"name": "r²SCAN, with Löwdin's projections of the states", "program": "our DFT code", "known_error": "In our tests on 61 crystals, our DFT code and VASP agreed within 0.05 eV on a centre and 1 point on a share nine times in ten, but another choice of orbitals often changes a share by 10 to 60% of itself, and typically moves a centre by 0.1 eV, or by 0.3 for an early metal's d and 0.7 for a metal's p."}, "notes": ["Our DFT code projects the states on free atoms' orbitals, made orthogonal by Löwdin's method, and our own script averages over energy, so counts and shares are approximate.", "A shell's centre is the mean energy of the middle 80% of its filled states, over all its element's atoms, and its marks are the means around their 10% and 90% points. Its count includes its share of the bonds, so a formally empty shell has one too.", "In our tests against measurement (in arXiv:1505.05245 and arXiv:2007.11150), r²SCAN put the d states of Zn and Cd 1.6 to 3.2 eV too high.", "Energies are from the Fermi level, and states are counted down to −12 eV, or −17 for Zn 3d. A shell may have gaps between its marks, so its centre is a mean and needn't be a level. Weight in a distant band can pull a mark far out, and the centre too.", "Densities of states are of both spins, and are converged to about 5%, except beside narrow peaks and in dips. Those at the Fermi level are averaged over about 0.1 eV, so beside a steep edge they take in its tail.", "The rest of the states lies in shells that aren't named, such as most elements' outer s, or in no orbital, as between the atoms. Most metals' empty p shells aren't projected on, so their neighbours' counts and shares take in part of that weight.", "The remaining notes are on the crystal's structure and ground state.", "r²SCAN can give a metal moments that are too large, or that the real one lacks, and can choose the wrong order."], "values": {"filled_shells": {"Ni 3d": {"electrons_per_atom": 8.8, "centre_eV": -1.73, "lower_mark_eV": -4.0, "upper_mark_eV": -0.4}, "Pd 4d": {"electrons_per_atom": 9.5, "centre_eV": -3.31, "lower_mark_eV": -5.4, "upper_mark_eV": -1.7}, "Zn 3d": {"electrons_per_atom": 10.0, "centre_eV": -7.48, "lower_mark_eV": -7.8, "upper_mark_eV": -6.6}}, "states_at_the_fermi_level_per_eV_per_atom": 0.37, "mean_states_per_eV_per_atom_in_ranges_from_the_fermi_level": {"−1.5 to 0 eV": 0.65, "−0.3 to 0 eV": 0.4, "0 to 0.3 eV": 0.37, "0 to 1.5 eV": 0.34}, "shares_at_the_fermi_level_percent": {"Ni 3d": 40, "Pd 4d": 23, "Zn 3d": 1, "the rest": 37}, "states_at_the_fermi_level_per_eV_per_atom_of_its_element": {"Ni 3d": 1.46, "Pd 4d": 0.17, "Zn 3d": 0.006}}, "structure": {"cell": {"a": 2.907, "c": 16.237}, "sites": [["Ni", "1a", 0, 0, 0], ["Pd", "1d", 0.5, 0.5, 0.5], ["Pd", "2h", 0.5, 0.5, 0.0963], ["Pd", "2h", 0.5, 0.5, 0.2966], ["Zn", "2g", 0, 0, 0.1944], ["Zn", "2g", 0, 0, 0.3981]], "relaxed_in": "r²SCAN", "starting_structure": "a calculated one from the Alexandria database"}, "ground_state": {"method": "r²SCAN", "program": "our DFT code", "energy_above_hull_meV_per_atom": 36, "magnetic_order": "antiferromagnetic"}, "notes_on_the_results": {"notes": ["Within 1.5 eV of the Fermi level the density of states, per eV and atom and averaged over about 0.1 eV, is highest (0.89) at −1.35 eV. Within 1.5 eV of the Fermi level it is lowest (0.28) at the upper end of that range."]}, "run_times": {"this_property": ["Our DFT code, r²SCAN single point with density of states, with its SCF unconverged (20 atoms, 432 k-points, 1,587-point k-mesh for the density of states, spin-polarised): 3.5 min on 16 vCPUs (AMD EPYC).", "Our DFT code, r²SCAN single point with density of states (20 atoms, 432 k-points, 1,587-point k-mesh for the density of states, spin-polarised): 5.8 min on 32 vCPUs (AMD EPYC).", "Together these used 4.1 vCPU-hours."]}}